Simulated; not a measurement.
{"formula": "Li5NCl2", "space_group": "R-3m", "property": "infrared spectrum", "method": {"name": "r²SCAN, from the harmonic vibrations at Γ and the Born charges", "program": "dft", "known_error": "In our tests of r²SCAN on 200 measured infrared and Raman lines of 41 crystals, half of the frequencies were within 1.6% and nine in ten within 7%, soft ones worst, but no intensity was compared with a measurement."}, "notes": ["By symmetry, the optical modes are 3A1g + 3Eg, seen in Raman spectra alone; and 4A2u + 4Eu, seen in infrared spectra alone.", "Only a few kinds of bond are examined in naming a mode's motion, so it may also stretch others.", "The lines are at their harmonic, transverse frequencies. Stability away from Γ wasn't calculated. Intensities are areas, averaged over directions and for a mole of the formula as it's written. A relative one has the largest as 100, and is null where symmetry forbids the line. Brackets give the direction of the field that is absorbed. Only the main shares of the kinetic energy are given.", "The remaining notes are on the crystal's structure and ground state.", "The gap in r²SCAN is typically 20 to 30% too narrow, by our tests."], "values": {"infrared_active_lines": 8, "strongest_line_cm-1": 414, "its_intensity_km_per_mol": 1097, "total_intensity_km_per_mol": 3334, "highest_polar_longitudinal_frequency_cm-1": 712, "lines": [{"frequency_cm-1": 104, "symmetry": "Eg", "relative_intensity": null, "raman_active": true, "kinetic_energy": "Cl 97%"}, {"frequency_cm-1": 119, "symmetry": "Eu (⊥ c)", "relative_intensity": 1, "raman_active": false, "kinetic_energy": "Li 41%, Cl 30%, N 29%"}, {"frequency_cm-1": 156, "symmetry": "A2u (∥ c)", "relative_intensity": 14, "raman_active": false, "kinetic_energy": "Li 45%, Cl 38%, N 17%"}, {"frequency_cm-1": 181, "symmetry": "A1g", "relative_intensity": null, "raman_active": true, "kinetic_energy": "Cl 97%"}, {"frequency_cm-1": 197, "symmetry": "Eu (⊥ c)", "relative_intensity": 50, "raman_active": false, "kinetic_energy": "Li 90%"}, {"frequency_cm-1": 222, "symmetry": "A1g", "relative_intensity": null, "raman_active": true, "kinetic_energy": "Li 99%"}, {"frequency_cm-1": 268, "symmetry": "Eg", "relative_intensity": null, "raman_active": true, "kinetic_energy": "Li 97%"}, {"frequency_cm-1": 297, "symmetry": "Eu (⊥ c)", "relative_intensity": 70, "raman_active": false, "kinetic_energy": "Li 84%, N 15%"}, {"frequency_cm-1": 326, "symmetry": "A2u (∥ c)", "relative_intensity": 34, "raman_active": false, "kinetic_energy": "Li 92%"}, {"frequency_cm-1": 414, "symmetry": "Eu (⊥ c)", "relative_intensity": 100, "raman_active": false, "kinetic_energy": "Li 56%, N 44%", "motion": "stretches Li–N"}, {"frequency_cm-1": 487, "symmetry": "A2u (∥ c)", "relative_intensity": 0, "raman_active": false, "kinetic_energy": "Li 90%"}, {"frequency_cm-1": 568, "symmetry": "A1g", "relative_intensity": null, "raman_active": true, "kinetic_energy": "Li 99%", "motion": "stretches Li–N"}, {"frequency_cm-1": 595, "symmetry": "Eg", "relative_intensity": null, "raman_active": true, "kinetic_energy": "Li 100%", "motion": "stretches Li–N"}, {"frequency_cm-1": 666, "symmetry": "A2u (∥ c)", "relative_intensity": 34, "raman_active": false, "kinetic_energy": "N 57%, Li 43%", "motion": "stretches Li–N"}]}, "structure": {"cell": {"a": 3.623, "c": 28.568}, "sites": [["Li", "3a", 0, 0, 0], ["Li", "6c", 0, 0, 0.1741], ["Li", "6c", 0, 0, 0.4333], ["N", "3b", 0, 0, 0.5], ["Cl", "6c", 0, 0, 0.2817]], "relaxed_in": "r²SCAN", "starting_structure": "a calculated one from the Materials Project"}, "ground_state": {"method": "r²SCAN", "program": "dft", "energy_above_hull_meV_per_atom": 0, "magnetic_order": "none"}, "notes_on_the_results": {"notes": ["The Born charges, as means over directions and each element's atoms, are 0.94 for Li, −2.25 for N and −1.23 for Cl. A line's dipole needn't follow from the mean Born charges, since their principal values run from 0.47 to 1.32 for Li and from −2.57 to −1.62 for N."]}, "run_times": {"this_property": ["r²SCAN DFPT Γ-point phonons, permittivity and Born charges with their ground state (8 atoms, 169 k-points, further k-points of its own for the field's response): 11 s on 16 vCPUs (AMD EPYC)."]}}